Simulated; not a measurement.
{"formula": "LiTlCrO4", "space_group": "P6_3", "property": "refractive index and optical absorption", "method": {"name": "r²SCAN by independent particles, moved to HSE06's gap, without excitons, local fields, phonons or spin–orbit coupling", "program": "dft", "known_error": "In our tests on 54 crystals with direct gaps over 1.2 eV, it missed the refractive index measured below the gap by 3% on average, while Abbe numbers were about a quarter too high, and absorption near the edge was often only half the measured."}, "notes": ["If p, d or f levels of Tl form a band edge, spin–orbit coupling mixes them, which can brighten a weak or forbidden transition, though not one that parity forbids, and can shrink the spread between polarisations.", "The chromate ion also absorbs light below this gap, by an excitation within the ion, so the gap is no edge of absorption. The onsets and the Abbe number are then too high, and the index too low.", "The onsets share the error of HSE06's gap. We have no test on chromates, and in our tests on 35 oxides of other early transition metals with wide gaps, HSE06 lay 1.0 eV above the measured edge of absorption on average.", "The remaining notes are on the crystal's structure and ground state.", "In a chromate or an alkali metal's vanadate, the gap in r²SCAN can be too wide, as four were by 15 to 23% in our tests."], "values": {"refractive_index_at_long_wavelengths": 2.06, "electronic_permittivity": 4.25, "refractive_index_at_589_nm": 2.16, "refractive_index_at_589_nm_by_polarisation": {"across c": 2.15, "along c": 2.17}, "birefringence_at_long_wavelengths": 0.017, "birefringence_at_589_nm": 0.022, "abbe_number": 14, "onset_of_direct_absorption_at_1_per_μm_eV": 3.86, "onset_above_band_gap_eV": 0.13, "onset_of_direct_absorption_at_10_per_μm_eV": 4.0, "direct_absorption_at_589_nm_per_μm": 0, "efficiency_of_an_ideal_solar_cell_0.5_μm_thick_by_direct_absorption_percent": 0.1}, "structure": {"cell": {"a": 5.331, "c": 9.11}, "sites": [["Li", "2b", "1/3", "2/3", 0], ["Tl", "2a", 0, 0, 0.1651], ["Cr", "2b", "1/3", "2/3", 0.3911], ["O", "2b", "1/3", "2/3", 0.211], ["O", "6c", 0.0385, 0.6597, 0.4497]], "relaxed_in": "r²SCAN", "starting_structure": "a guess, made by putting other elements into another crystal's structure, and relaxing or resizing it with learned potentials"}, "ground_state": {"method": "r²SCAN", "program": "dft", "energy_above_hull_meV_per_atom": 0, "magnetic_order": "none"}, "notes_on_the_results": {"notes": ["Every transition is moved up by 0.91 eV, which makes the least direct gap 3.85 eV, as in HSE06. The band gap in HSE06 is 3.73 eV, and without phonons nothing is absorbed between the two.", "The transition across r²SCAN's least direct gap, at M, is forbidden or nearly so: its Kane energy 2|p|²/m is under 0.01 eV. The first transition at that point whose mean Kane energy is 1 eV or more lies 2.68 eV higher.", "Some polarisation reaches 1 per μm at 3.85 eV, and at 3.94 eV all of them do, a spread of 0.09 eV. By axis, it is first reached at 3.85 eV across c and 3.94 eV along c.", "Up to 11 eV, the mean ε₂, smoothed by 0.1 eV, has peaks of 7.4 at 4.3 eV, 4.7 at 6.2 eV, 5.9 at 7.6 eV and 7.8 at 8.3 eV."]}, "run_times": {"this_property": ["HSE06 single point with band energies (14 atoms, 75 k-points, bands at 5 k-points): 28 s on 16 vCPUs (Intel Xeon).", "r²SCAN single point with independent-particle optics (14 atoms, 81 k-points, 111 bands, k·p interpolation between the k-points): 54 s on 4 vCPUs (Intel Xeon).", "r²SCAN single point with independent-particle optics (14 atoms, 81 k-points, 1 k-point for the optics, 34 empty bands): 24 s on 4 vCPUs (Intel Xeon).", "Together these used 13 vCPU-minutes."]}}